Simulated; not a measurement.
{"formula": "C4H6ClN3Zn", "space_group": "P2_1/c", "property": "band gap under pressure", "method": {"name": "r²SCAN+rVV10, from cells of slightly less and more volume with the shape and atoms relaxed, at 0 K", "program": "dft", "known_error": "In our tests of r²SCAN on nine mostly stiff crystals without moments, the gap's dE/d ln V was on average 1.0 eV from the measured one and its dE/dP 7 meV per GPa, though a soft crystal's error per GPa can be many times that."}, "notes": ["Its molecules, chains or layers are only weakly bound to one another, so the modulus, and any slope per GPa, is rough.", "The remaining notes are on the crystal's structure and ground state.", "The gap in r²SCAN+rVV10 is typically 20 to 30% too narrow, by our tests."], "caution": "Some of these results are doubtful; see the notes after them.", "values": {"gap_slope_with_pressure_meV_per_GPa": 35.4, "gap_slope_with_log_volume_eV": -0.67, "least_direct_gap_slope_with_log_volume_eV": -0.67, "hydrostatic_bulk_modulus_GPa": 19.0}, "structure": {"cell": {"a": 7.356, "b": 9.218, "c": 9.758, "beta": 99.49}, "sites": [["Zn", "4e", 0.1945, 0.0575, 0.139], ["C", "4e", 0.0156, 0.6964, 0.7566], ["C", "4e", 0.1547, 0.6951, 0.8849], ["C", "4e", 0.2158, 0.2507, 0.8985], ["C", "4e", 0.3801, 0.1786, 0.4774], ["N", "4e", 0.0182, 0.6062, 0.6513], ["N", "4e", 0.1289, 0.2112, 0.2703], ["N", "4e", 0.1298, 0.1411, 0.9479], ["H", "4e", 0.2058, 0.6954, 0.4114], ["H", "4e", 0.097, 0.6526, 0.9731], ["H", "4e", 0.2714, 0.6284, 0.8686], ["H", "4e", 0.3432, 0.0788, 0.5266], ["H", "4e", 0.4457, 0.2511, 0.5589], ["H", "4e", 0.477, 0.1516, 0.4081], ["Cl", "4e", 0.4845, 0.5144, 0.6896]], "relaxed_in": "r²SCAN+rVV10", "starting_structure": "a measured one from the Crystallography Open Database"}, "ground_state": {"method": "r²SCAN+rVV10", "program": "dft", "energy_above_hull_meV_per_atom": 124, "band_gap_eV": 5.07, "magnetic_order": "none"}, "notes_on_the_results": {"notes": ["With 2% less and more volume (steps of 0.02 in ln V), and the shape and atoms relaxed, the pressure changes by +0.42 and −0.34 GPa, which is a bulk modulus of 19.0 GPa. Each 1% of volume changes a by 0.90%, b by 0.01% and c by 0.16%, and the angles too.", "The r²SCAN+rVV10 gap changes by +16 meV when squeezed and by −10 meV when stretched, so dE/d ln V is −0.67 eV and dE/dP is 35.4 meV per GPa. The two sides differ, so that slope is rough.", "The gap stays direct, so the least direct gap has nearly the same slope.", "A slope of under 1 eV in the volume is within the method's error, so even its sign is unsure."]}, "run_times": {"this_property": ["r²SCAN+rVV10 relaxation in a fixed cell, 9 runs (60 atoms, 60 k-points): from 19 s (1 step) to 76 s (7 steps) on 16 vCPUs, summing to 7.7 min.", "r²SCAN+rVV10 single point with band energies, 3 runs (60 atoms): from 20 s (18 k-points, bands at 48 k-points) to 27 s (16 k-points, bands at 48 k-points) on 16 vCPUs (AMD EPYC), summing to 70 s.", "Together these used 2.4 vCPU-hours."]}}